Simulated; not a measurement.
{"formula": "Rb3CuPd2F9", "space_group": "C2/m", "property": "effective masses", "method": {"name": "r²SCAN without spin–orbit coupling or phonons, as the bare bands' conductivity masses, averaged over each edge's carriers at 300 K", "program": "The DFT code and BoltzTraP2 26.3.1"}, "notes": ["A carrier's mass is the harmonic mean over directions.", "The distance to the next band is the least at one k-point, among the states within 0.1 eV of the edge.", "The moments are held in their order, which a real crystal may have lost at 300 K. Another order, even of nearly the same energy, can halve or double a heavy mass.", "Values are capped at 50 mₑ. A heavier mass is only rough, and the interpolation's noise can make it far too light.", "The remaining notes are on the crystal's structure and ground state.", "r²SCAN can choose the wrong magnetic order, or give one to a crystal that really has none."], "caution": "Some of these results are doubtful; see the notes after them.", "values": {"electron_mass_mₑ": 3.1, "electron_masses_by_direction_mₑ": {"along b": 1.8, "along c": 2.6, "normal to the bc plane": "over 50"}, "electron_density_of_states_mass_mₑ": 3.8, "effective_density_of_conduction_states_at_300_K_per_cm3": 1.9e+20, "distance_to_the_next_conduction_band_of_its_spin_eV": 0.3, "hole_mass_mₑ": 1.4, "hole_masses_by_direction_mₑ": {"at 2° from [10−1]": 0.76, "along b": 2.0, "at 18° from [101]": 2.5}, "hole_density_of_states_mass_mₑ": 2.2, "effective_density_of_valence_states_at_300_K_per_cm3": 8.2e+19, "distance_to_the_next_valence_band_of_its_spin_eV": 0.08}, "structure": {"cell": {"a": 10.523, "b": 5.896, "c": 7.344, "beta": 92.24}, "sites": [["Rb", "2a", 0, 0, 0], ["Rb", "4i", 0.3313, 0, 0.667], ["Cu", "2c", 0, 0, 0.5], ["Pd", "4i", 0.3367, 0, 0.1748], ["F", "2b", 0, 0.5, 0], ["F", "4e", 0.25, 0.25, 0], ["F", "4i", 0.1732, 0, 0.3354], ["F", "8j", 0.0748, 0.2329, 0.6553]], "relaxed_in": "r²SCAN", "starting_structure": "a calculated one from the Alexandria database"}, "ground_state": {"method": "r²SCAN", "program": "dft", "energy_above_hull_meV_per_atom": 12, "magnetic_order": "antiferromagnetic"}, "notes_on_the_results": {"notes": ["Electrons: 1.75 mₑ along b, 2.65 along c and 100 normal to the bc plane, with a harmonic mean of 3.13. Their density-of-states mass, with all bands and valleys, is 3.79 mₑ. At the edge's own wavevector, the next band of its spin lies 0.38 eV higher. Among the states within 0.1 eV of the edge, that vertical distance falls to about 0.30 eV.", "The gap of these bands, 0.97 eV, is well under HSE06's, 3.13, but HSE06 can overstate the gaps of such compounds, so either may be the nearer.", "The magnetic cell is twice as large as the crystal's primitive cell. That folds the bands, so the next band can be the same one, brought from another wavevector.", "The remaining notes are on the crystal's structure and ground state.", "The crystal's relaxation began in space group P-3m1 with 15 atoms in the primitive cell, and didn't keep that symmetry.", "The pattern of the opposed spins is in doubt, since the order that was lowest in rougher runs seems to lack a change of structure by which the ground state gained.", "Without a U, the gap in r²SCAN of a compound with moments on an open d shell can be several times too narrow."], "on_the_method": {"known_error": "We have no test on magnets or on bands as narrow as its electrons', whose masses depend strongly on the functional, and whose real carriers often hop as small polarons."}}, "run_times": {"this_property": ["r²SCAN single point with band energies, 5 runs (30 atoms, 90 k-points, spin-polarised): from 46 s (bands at 39 k-points) to 3.5 min (bands at 320 k-points) on 16 vCPUs (Intel Xeon), summing to 12 min.", "BoltzTraP2, band interpolation and Boltzmann transport (30 atoms, 10 bands, 534 irreducible k-points): 5 s on 4 vCPUs (Intel Xeon).", "Together these used 3.1 vCPU-hours."]}}